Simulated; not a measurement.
{"formula": "Zr2ON2", "space_group": "P1", "property": "spontaneous polarisation and its reversal", "method": {"name": "r²SCAN, by the Berry phase along a path from a relaxed non-polar structure, at 0 K", "program": "The DFT code, with our own scripts for that structure, the path, the branch and the barrier", "known_error": "The error of these figures isn't known, since our tests against measurement counted no such run."}, "notes": ["Of six far references that were found, DFT was given only the two that a learned potential, PET-OMat, chose after relaxing each itself. No value here is the potential's.", "References were sought only in the crystal's primitive cell. An antipolar order that needs a larger cell wasn't tried, and could lie far lower, even below the crystal.", "The search can miss a real ferroelectric, as in our tests it did NaNO₂, which reverses by turning its groups.", "The remaining notes are on the crystal's structure and ground state.", "The gap in r²SCAN is typically 20 to 30% too narrow, by our tests."], "caution": "Some of these results are doubtful; see the notes after them.", "structure": {"cell": {"a": 8.772, "b": 8.777, "c": 8.796, "alpha": 109.43, "beta": 109.42, "gamma": 109.43}, "sites": [["Zr", "1a", 0, 0, 0], ["Zr", "1a", 0.0034, 0.5009, 0.4927], ["Zr", "1a", 0.0417, 0.7843, 0.3204], ["Zr", "1a", 0.2204, 0.7494, 0.0427], ["Zr", "1a", 0.2468, 0.0384, 0.7793], ["Zr", "1a", 0.255, 0.5306, 0.274], ["Zr", "1a", 0.2833, 0.3145, 0.5337], ["Zr", "1a", 0.4686, 0.2919, 0.2493], ["Zr", "1a", 0.5011, 0.0689, 0.5691], ["Zr", "1a", 0.5083, 0.5642, 0.0707], ["Zr", "1a", 0.5472, 0.7828, 0.8189], ["Zr", "1a", 0.7258, 0.2554, 0.0321], ["Zr", "1a", 0.7561, 0.5425, 0.7958], ["Zr", "1a", 0.7682, 0.0334, 0.2855], ["Zr", "1a", 0.7939, 0.8163, 0.5347], ["Zr", "1a", 0.9738, 0.2852, 0.7532], ["O", "1a", 0.2691, 0.9977, 0.0209], ["O", "1a", 0.2881, 0.5862, 0.5601], ["O", "1a", 0.4779, 0.9811, 0.7651], ["O", "1a", 0.4828, 0.814, 0.0487], ["O", "1a", 0.5336, 0.2929, 0.51], ["O", "1a", 0.7093, 0.0237, 0.5082], ["O", "1a", 0.7205, 0.2746, 0.3046], ["O", "1a", 0.9924, 0.5461, 0.7497], ["N", "1a", 0.0186, 0.7618, 0.5628], ["N", "1a", 0.0258, 0.2645, 0.5219], ["N", "1a", 0.0286, 0.0806, 0.7959], ["N", "1a", 0.2144, 0.2612, 0.255], ["N", "1a", 0.222, 0.4937, 0.0114], ["N", "1a", 0.2513, 0.0718, 0.5507], ["N", "1a", 0.3071, 0.8094, 0.3191], ["N", "1a", 0.4964, 0.303, 0.0142], ["N", "1a", 0.5145, 0.5245, 0.8152], ["N", "1a", 0.528, 0.5654, 0.3303], ["N", "1a", 0.7394, 0.7598, 0.7379], ["N", "1a", 0.7636, 0.3014, 0.8239], ["N", "1a", 0.7889, 0.7995, 0.2727], ["N", "1a", 0.7944, 0.0447, 0.0563], ["N", "1a", 0.9824, 0.4986, 0.2432], ["N", "1a", 0.984, 0.7709, 0.0531]], "relaxed_in": "r²SCAN", "starting_structure": "a calculated one from the Materials Project"}, "values": {"spontaneous_polarisation_μC_per_cm2": null, "switching_barrier_upper_bound_meV_per_atom": null, "polar_well_depth_upper_bound_meV_per_atom": null, "ideal_switching_field_upper_bound_MV_per_cm": null}, "ground_state": {"method": "r²SCAN", "program": "dft", "energy_above_hull_meV_per_atom": 0, "magnetic_order": "none"}, "notes_on_the_results": {"notes": ["This run failed a check, so its figures are only in these notes, as calculated, and aren't given as values. The route that was found is so long and so high that it says little of the crystal's own polarisation.", "The polarisation came out as 86.9 μC/cm², along [−1 0.51 0.07]. The polarisation is the change from the reference, a non-polar structure halfway to the reversed crystal, on the one branch that the Berry phase follows over 11 points of a path from there to the crystal, which are interpolated and not relaxed. It is the charge that this route carries, and one that moves other atoms, or turns whole molecules, can give another size or the opposite sign.", "Relaxed with its symmetry held, the reference has space group P-1, and came out 210 meV per atom above the crystal.", "With its own axes and origin, it has a = 8.918 Å, b = 8.921 Å, c = 9.017 Å, alpha = 108.02°, beta = 112.33° and gamma = 107.51°, with Zr at 2i (0.019, 0.4157, 0.1821), Zr at 2i (0.0383, 0.9097, 0.6437), Zr at 2i (0.2211, 0.6338, 0.6183), Zr at 2i (0.2406, 0.3605, 0.8816), Zr at 2i (0.2672, 0.1794, 0.158), Zr at 2i (0.2838, 0.9164, 0.4468), Zr at 2i (0.4788, 0.6462, 0.3973), Zr at 2i (0.4959, 0.8148, 0.1207), O at 1a (0, 0, 0), O at 1c (0, 0.5, 0), O at 2i (0.2208, 0.3778, 0.1282), O at 2i (0.454, 0.3826, 0.8268), O at 2i (0.4699, 0.5984, 0.6279), N at 2i (0.0153, 0.1562, 0.6313), N at 2i (0.0254, 0.3555, 0.3992), N at 2i (0.2275, 0.6457, 0.3849), N at 2i (0.2532, 0.6099, 0.8687), N at 2i (0.2619, 0.1423, 0.385), N at 2i (0.2827, 0.1451, 0.9253), N at 2i (0.3012, 0.9057, 0.6888) and N at 2i (0.4514, 0.8578, 0.3357).", "From the reference to the crystal, the crystal's sites move along the polarisation by Zr1 +0.10, Zr2 +0.35, Zr3 +0.24, Zr4 +1.00, Zr5 +0.87, Zr6 +0.53, Zr7 +0.40, Zr8 +0.56, Zr9 +0.67, Zr10 +0.81, Zr11 +0.42, Zr12 +0.76, Zr13 +0.64, Zr14 +0.76, Zr15 +0.76, Zr16 +0.49, O1 +0.14, O2 +1.47, O3 −0.34, O4 −0.42, O5 +0.10, O6 −0.68, O7 −0.59, O8 +0.33, N1 +0.29, N2 +0.17, N3 −0.96, N4 +0.43, N5 +0.86, N6 −0.49, N7 +0.35, N8 +0.74, N9 −1.00, N10 +0.38, N11 +0.62, N12 +0.78, N13 +0.19, N14 +0.06, N15 +0.56 and N16 +0.01 Å, measured from the mean of the O atoms. The largest shift in any direction is 2.15 Å, of N.", "Barrier to reversal: at most 592 meV per atom, at 45% of the way from the crystal to the reference. The points between the two are interpolated and not relaxed, so the hump may be far smaller or absent on a better path, and another route could be easier. Without the hump, the barrier would be the reference's own height.", "Ideal switching field: at most 334 MV/cm, from the path's steepest slope of the energy against the polarisation, with the whole crystal turning over at once. Real crystals switch at far lower fields, by moving the walls between domains, if they don't break down first.", "The path has a gap at every point that was calculated, and the reference's is 1.33 eV.", "Another reference, in space group P-1, lies 407 meV per atom above the crystal. It gives no polarisation, since it has no gap, or one under 0.15 eV, in r²SCAN (whose gaps are usually too narrow).", "The search found only far references, which take a large shear, or a shift of over 1.2 Å for some atom or 0.56 Å as a root mean square. A real crystal may well not switch by so long a route.", "A path with a barrier of over 300 meV per atom doesn't show that a field could reverse the crystal."]}, "run_times": {"this_property": ["The learned potential PET-OMat, screening of polarisation-switching paths (40 atoms, 6 paths): 79 s on 4 vCPUs (AMD EPYC).", "r²SCAN relaxation, 4 runs (40 atoms): from 47 s (3×3×3 k-mesh, 13 steps) to 86 s (48 k-points, 7 steps) on 16 vCPUs (Intel Xeon), summing to 4.1 min.", "r²SCAN single point, 2 runs (40 atoms): 17 s (80 k-points) and 2.2 min (180 k-points) on 16 vCPUs.", "r²SCAN single point with band energies, 2 runs (40 atoms, 3×3×3 k-mesh): 19 s (bands at 33 k-points) and 55 s (bands at 127 k-points) on 16 vCPUs (Intel Xeon).", "r²SCAN single point with Berry-phase polarisation, 11 runs (40 atoms, 3×3×3 k-mesh): 16 to 33 s each on 16 vCPUs (Intel Xeon), summing to 4.3 min.", "Together these used 3.3 vCPU-hours."]}}